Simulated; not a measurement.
{"formula": "MnSe2", "space_group": "Pa-3", "property": "each d shell's own U and V, and the gap and moments with them", "method": {"name": "linear response for U and V in r²SCAN, starting from the crystal as relaxed in r²SCAN", "program": "dft", "settings": {"element": "Mn"}, "run_in": "r²SCAN+U+V", "as_run": ["The DFT code calculated U and V by linear response in r²SCAN, from small finite shifts of the levels, in the ground state's magnetic order and with no atom moved, and repeated that until they were self-consistent."], "by_quantity": ["band gap, spin moment of Mn: r²SCAN with its own U and V"], "in_general": "U, the repulsion within a d shell, and V, that with the ligands' p shells, come from their occupations' response to shifted levels, self-consistently in r²SCAN, on the ground state's structure and magnetic order. A U belongs to its functional and orbitals, here the 2+ ions'. Gaps missed measured ones by 0.4 eV on average in chlorides, bromides and chalcogenides, and 1 in oxides. MnF₂'s is over 3 eV too narrow. The DFT code calculates the states, their responses and each U and V. Our own scripts take means, gaps and orbitals' shares from its outputs, and the middle of any V that it gives only as a range.", "caveats": ["U and V are calculated, but the orbitals on which they act were chosen here partly for giving gaps nearer to some measured ones, perhaps including this crystal's."]}, "notes": ["The DFT code calculated U and V by linear response in r²SCAN, from small finite shifts of the levels, in the ground state's magnetic order and with no atom moved, and repeated that until they were self-consistent."], "structure": {"cell": {"a": 6.407}, "sites": [["Mn", "4a", 0, 0, 0], ["Se", "8c", 0.3924, 0.3924, 0.3924]], "relaxed_in": "r²SCAN", "starting_structure": "a measured one from the Crystallography Open Database"}, "values": {"mean_U_by_linear_response_in_r²SCAN_in_eV": 5.29, "mean_V_to_the_ligands_by_linear_response_in_r²SCAN_in_eV": 0.3, "band_gap_by_r²SCAN+U+V_in_eV": 1.37, "band_gap_by_r²SCAN+U_with_its_own_U_and_no_V_in_eV": 1.36, "largest_moment_of_an_atom_by_r²SCAN+U+V_in_μB": 4.57}, "notes_on_the_results": {"notes": ["U: Mn 5.29 eV. V: Mn–Se 0.33 eV at 2.68 Å and 0.29 eV at 2.71 Å, with 0.29 eV at lengths between.", "Raising the d levels of one Mn atom drives electrons out of its shell at 0.0564 per eV with the potential held, and at 0.0437 once the other electrons have responded. U is roughly the difference of those two rates' reciprocals.", "Occupations of the natural d orbitals, out of 1: Mn, 5.17 electrons, majority 0.99 × 5 and minority 0.08 × 2, 0.01 × 3.", "Band gap: U and V give 1.37 eV, the same U alone gives 1.36 eV, and plain r²SCAN gives 0.77 eV.", "Moments within atomic spheres, with U and V, with the same U alone and with neither, in turn: Mn 4.57, 4.58 and 4.35 μB.", "Within 0.3 eV of the k-mesh's band edges, the valence band is 85% Se p and 13% Mn d, and the conduction band 77% Se p, 7% Mn d and 15% other orbitals. Here d is counted on the 2+ ions' orbitals, and the other orbitals are all the rest, such as s bands and the other cations' empty shells."]}, "run_times": {"this_calculation": ["r²SCAN+U+V self-consistent Hubbard parameters by finite-difference linear response in the cell and a supercell, with ground states and bands (192 atoms, 1 k-point, spin-polarised): 62 min on 60 vCPUs (AMD EPYC)."]}}